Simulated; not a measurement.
{"formula": "LiV(PO4)F", "space_group": "P-1", "property": "relaxed structure and formation energy", "method": {"name": "r²SCAN+U (U = 1 eV on V)", "program": "dft", "known_error": "On oxides and halides with a U in our tests, it missed measured formation enthalpies by 0.03 eV per atom and volumes by 1% on average. Its competing phases and elements may have used any of our builds. Put on one zero, their energies agreed within 0.13 meV per atom in nine of ten, but about one magnetic run in fifty ended in another state."}, "notes": ["A learned potential took the relaxation's first steps, and DFT finished it. No distortion of lower symmetry was looked for, except any that an order of spins or orbitals brings, so the crystal may be unstable against one.", "The hull is built from a list of measured and predicted phases of these elements, in the same method. Most of those were relaxed by a learned potential and then loosely by DFT, which in a few left the potential's cell as it was.", "The energies of the metals with a U, and of O₂, F₂ and Cl₂, each have a shift that is fitted to measured formation enthalpies.", "In our tests on fluorides of Cr and Co, the method favoured the metal's higher valence by about 0.2 eV per metal atom, which bears on the energy above the hull.", "A label such as V1 counts that element's sites, in the structure's order.", "The formation energy is relative to bcc Li, V's fitted energy, black P (measured enthalpies usually start from red P or else from white P, which lies higher), O₂'s fitted energy and F₂'s fitted energy.", "Our list of phases has no other structure of this formula, so none was compared.", "In our tests on oxides, the gap in r²SCAN with a U missed measured ones by 0.5 eV on average, and was about as often too wide as too narrow.", "r²SCAN+U can choose the wrong magnetic order, or give one to a crystal that really has none."], "caution": "Some of these results are doubtful; see the notes after them.", "structure": {"cell": {"a": 5.157, "b": 5.307, "c": 7.282, "alpha": 106.8, "beta": 108.91, "gamma": 97.96}, "sites": [["Li", "2i", 0.268, 0.6173, 0.1886], ["V", "1a", 0, 0, 0], ["V", "1b", 0, 0, 0.5], ["P", "2i", 0.3217, 0.6403, 0.7648], ["O", "2i", 0.1236, 0.6623, 0.8878], ["O", "2i", 0.2487, 0.7847, 0.6096], ["O", "2i", 0.3101, 0.3405, 0.6581], ["O", "2i", 0.3685, 0.2424, 0.0782], ["F", "2i", 0.1357, 0.9297, 0.2649]], "relaxed_in": "r²SCAN+U (U = 1 eV on V)", "before_relaxation": {"source": "a calculated one from the Materials Project", "space_group": "P-1", "cell": {"a": 5.238, "b": 5.391, "c": 7.427, "alpha": 106.89, "beta": 108.74, "gamma": 97.81}, "sites": [["Li", "2i", 0.2699, 0.6158, 0.1876], ["V", "1a", 0, 0, 0], ["V", "1b", 0, 0, 0.5], ["P", "2i", 0.3225, 0.6408, 0.7628], ["O", "2i", 0.1303, 0.6658, 0.8885], ["O", "2i", 0.2509, 0.786, 0.611], ["O", "2i", 0.3068, 0.3414, 0.6564], ["O", "2i", 0.3678, 0.2488, 0.0866], ["F", "2i", 0.1303, 0.9265, 0.2626]]}}, "values": {"formation_energy_eV_per_atom": -2.739, "energy_above_hull_meV_per_atom": 0, "band_gap_eV": 1.37, "gap_is_direct": false, "least_direct_gap_eV": 1.51, "density_g_per_cm3": 3.27, "volume_Å3_per_atom": 10.91, "magnetic_order": "ferromagnetic", "kind_of_order_is_decided_in_this_method": false, "net_moment_μB_per_formula_unit": 2.0, "dimensions_of_bonding": 3, "is_polar": false, "nearest_neighbours_Å": {"P–O": 1.52, "Li–F": 1.88, "V–O": 1.95}, "neighbours": {"Li": "1 F at 1.88 Å and 4 O at 2.04 to 2.17 Å", "V1 and V2": "4 O at 1.95 to 2.02 Å and 2 F at 1.99 to 2.01 Å [VO₄F₂ octahedron, angles 84 to 96°]", "P": "4 O (1 at 1.52, 2 at 1.54 and 1 at 1.56 Å)", "O1": "1 P at 1.56 Å, 1 V at 2.02 Å and 2 Li at 2.13 and 2.17 Å", "O2": "1 P at 1.52 Å and 1 V at 1.96 Å (P–O–V 145°)", "O3 and O4": "1 P at 1.54 Å, 1 V at 1.95 to 1.99 Å and 1 Li at 2.04 to 2.12 Å", "F": "1 Li at 1.88 Å and 2 V at 1.99 and 2.01 Å"}, "shortest_distances_of_other_pairs_Å": {"Li–Li": 2.98, "Li–V": 3.01, "V–V": 3.64}, "lowest_mixture_of_other_formulas": [{"formula": "VPO4", "space_group": "Cmcm", "share_of_atoms": 0.75, "formation_energy_eV_per_atom": -2.574, "structure_is_from": "the Materials Project"}, {"formula": "LiF", "space_group": "Fm-3m", "share_of_atoms": 0.25, "formation_energy_eV_per_atom": -3.182, "structure_is_from": "the Materials Project"}], "energy_above_that_mixture_meV_per_atom": -14}, "measured": ["The measured voltage against the metal of its Li atoms is 4.24 V, from LiVPO₄F to Li₀.₆₇VPO₄F, at room temperature, by galvanostatic cycling, on a carbon-coated powder (Kim et al., Advanced Science, 2015)."], "notes_on_the_results": {"notes": ["The lowest orders that were compared lie within 1 meV per magnetic atom of each other, so in this method the crystal would order only below about 10 K, if at all, unless other pairs of spins couple more strongly.", "Through its 4 O and 1 F, Li shares edges with 1 Li, 2 V and 1 P, and corners with 2 V and 2 P. Through its 4 O and 2 F, V1 shares edges with 4 Li, and corners with 2 V (V–F–V 131°) and 4 P. Through its 4 O and 2 F, V2 shares corners with 4 Li, 2 V (V–F–V 131°) and 4 P. Through its 4 O, P shares an edge with 1 Li, and corners with 2 Li and 4 V.", "The relaxed crystal is itself among the listed phases, one from the Materials Project, and the Materials Project or the COD lists a sample in its space group.", "The magnetic order is undecided, since the lowest states are too close to rank with confidence.", "The gap depends on the order: in r²SCAN+U and on the same k-points, another state, with opposed spins and no net moment, has a gap that is 0.29 eV wider.", "Occupations of the d shells' natural orbitals, out of 1 for each spin, with U = 1 eV on V: V1, majority 0.99 × 2, 0.25, 0.19, 0.14 and minority 0.21, 0.17, 0.10, 0.07, 0.06; V2, majority 0.99 × 2, 0.25, 0.17, 0.14 and minority 0.21, 0.16, 0.10, 0.06 × 2.", "The electrons with a U may settle in several states, and this is the lowest that a search found in this cell.", "The band gap is indirect, from the zone-boundary point k = (0.5, 0, 0) to the zone-boundary point k = (0, 0.5, 0). Both edges of the gap belong to the majority spin. The least direct gap within one spin lies at the zone-boundary point k = (0.5, 0, 0). Here k is in the reciprocal axes of the conventional cell."]}, "run_times": {"relaxation_and_ground_state": ["r²SCAN+U single point, 25 runs (spin-polarised): from 7 s (16 atoms, 60 k-points, light settings) to 28 s (32 atoms, 120 k-points) on 16 vCPUs, summing to 5.4 min.", "r²SCAN+U single point, 3 runs (16 atoms, light settings): from 12 s (60 k-points) to 15 s (40 k-points, spin-polarised) on 4 vCPUs (AMD EPYC), summing to 40 s.", "r²SCAN+U search for the lowest filling of the orbitals, 2 runs (16 atoms, 18 k-points, spin-polarised, light settings): 15 s to 2.3 min each on 4 vCPUs (AMD EPYC).", "r²SCAN+U relaxation (16 atoms, 60 k-points, spin-polarised, 6 steps): 11 s on 16 vCPUs (AMD EPYC).", "r²SCAN+U single point with band energies, 2 runs (16 atoms, 240 k-points, spin-polarised): 20 s (bands at 66 k-points) and 24 s (bands at 187 k-points) on 16 vCPUs (AMD EPYC).", "Together these used 1.9 vCPU-hours."]}}